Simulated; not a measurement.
{"fragment": "CH2C(CH)O", "formula": "C3H3O", "face": "Ir(111)", "about": "Part of a network of reactions for the thermal atomic layer deposition of Ir on itself. The slab was cut from the crystal at rev-vdW-DF2's lattice (a = 3.859 Å), and is 11.1 Å thick, with its lowest 67% of atoms held. In rev-vdW-DF2's tests of this slab with Cl, CO and an adatom, a finer k-mesh than the energies' moved an energy of adsorption by up to 0.02 eV (1.0%), a wider cell (where the site was the same) by 0.05 eV (2.3%), and more held layers by 0.06 eV (2.9%), where the percentages are of those energies' mean size.", "method": "Plane-wave PAW DFT. rev-vdW-DF2 made the structures and vibrations, from starts that learned potentials proposed, and r²SCAN+rVV10, optB88-vdW and RPBE are single points on those structures. optB88-vdW is close kin to rev-vdW-DF2, so their agreement shows little, and RPBE has no dispersion, so it binds large fragments too weakly. A star marks what is adsorbed. Each fragment is alone in its cell on a clean face, where a film that grows is crowded and rough. Energies are electronic, with no zero-point energy unless they say so. The slab is Ir96, with its lowest 64 atoms held, in a cell of 1.03 nm² by 30 Å, with a dipole correction. Its k-mesh is 2×2 shifted for structures and 3×3 shifted for energies, which are extrapolated from a Gaussian smearing of 0.2 eV. Each energy had a search for lower electronic states. rev-vdW-DF2's also tested for a magnet, and the other methods have spin only where it found one. Free molecules and solids were relaxed in rev-vdW-DF2 too, in cells and meshes of their own, and each method has one cutoff for them and the slab. Atoms count as bonded within 1.22 times the sum of their covalent radii plus 0.1 Å, and hollows of different stacking aren't told apart. Wavenumbers are with the slab held still, so by the reduced mass the stretch of a bond to one of its atoms is too low, by up to about half where that atom is much the lighter.", "search": "The learned potential PET-MAD relaxed 112 starts, which were made by docking it at random sites. It then tried 64 changes to the lowest. Another learned potential relaxed 144 more starts. DFT relaxed 5 of the proposed structures.", "known_errors": ["Against 9 binding energies of H, O and small molecules on Ru, Rh and Ir, derived from measurements, the mean absolute error was 0.33 eV (29% of the mean size) in rev-vdW-DF2, 0.49 (43%) in r²SCAN+rVV10, 0.33 (29%) in optB88-vdW and 0.29 (25%) in RPBE. In rev-vdW-DF2, all of them were too strong. RPBE's error is mostly that of NH₃ and two alkanes, which it binds too weakly or not at all. In rev-vdW-DF2, 7 differences between them of over 0.2 eV (0.61 on average) were 25% off, and 100% had the right sign. So rev-vdW-DF2 missed our pass mark (0.2 eV and 25%, with differences under 50% off and 85% right in sign). Trends between faces are barely tested. No measured case had a halogen, a precursor or a large ligand, or was on Mo or a compound.", "A random 75 early fragments were searched again, about three times as hard and from another seed. In rev-vdW-DF2 that found a state over 0.1 eV lower (3% of a mean formation energy) in 6 of them, by at most 0.8 eV. The larger ones among them had had about 50 to 65 starts on PET-MAD, where later ones have 112."], "first_starts_that_became_something_else_on_PET-MAD": {"CH2C(C)O* + H*": 2, "CH2CHCO*": 1, "cyclo[C(O)CH2CH]*": 1, "CH2CCH* + O*": 1}, "formation_energy_eV": {"reaction": "3 CH4(g) + H2O(g) → CH2C(CH)O* + 5.5 H2(g)", "rev-vdW-DF2": 3.21, "r²SCAN+rVV10": 3.51, "optB88-vdW": 3.2, "RPBE": 4.44, "range": "1.24 eV, 35% of their mean size (0.31 eV without RPBE)", "signs": "agree"}, "in_rev-vdW-DF2": {"bonded": "C to 2 Ir; C to 1 Ir", "bonds_to_the_slab_Å": {"C1–Ir(s)": [2.07, 2.1], "C4–Ir(s)": [2.1]}, "own_bonds_Å": {"C1–H2": 1.11, "C1–C3": 1.51, "C3–C4": 1.51, "C4–H5": 1.1, "C4–H6": 1.1, "C3–O7": 1.22}, "bader_charge_e": -0.36, "bader_charges_e": {"C1": -0.3, "H2": 0.05, "C3": 0.98, "C4": -0.14, "H5": 0.05, "H6": 0.05, "O7": -1.05}, "work_function_eV": {"clean": 5.75, "with_it": 6.04}, "d_band_centre_of_the_bonded_atoms_when_clean_eV": -2.13, "largest_move_of_a_slab_atom_Å": 0.11, "wavenumbers_cm-1": "41 107 138 297 349 370 493 625 637 699 773 832 1024 1065 1091 1174 1352 1647 2867 2928 3005", "poses_and_their_eV_above_it_on_the_structures_mesh": [["C to 2 Ir; C to 1 Ir", 0.0], ["C to 2 Ir; C to 1 Ir (×2); O to 1 Ir", 0.05], ["C to 2 Ir; C to 1 Ir (×2); O to 1 Ir", 0.15], ["C to 2 Ir; O to 1 Ir", 0.35]], "structure_Å": "C1 0.00 0.00 1.66; H2 -0.01 -0.97 2.20; C3 -0.24 1.12 2.64; C4 0.05 2.53 2.19; H5 1.07 2.78 2.53; H6 -0.65 3.23 2.68; O7 -0.66 0.87 3.76; Ir(s) -1.38 0.24 0.09; Ir(s) 1.35 0.24 0.11; Ir(s) -0.02 2.67 0.09"}, "run_times": ["a search for a fragment's poses with the learned potential PET-MAD (103 atoms): 769 s on 16 vCPUs (AMD EPYC).", "relaxations with a learned potential, and not DFT (103 atoms): 15 s on one shared H100.", "rev-vdW-DF2 relaxation of a slab, 6 runs (96 to 103 atoms): 58 to 252 s each on 16 vCPUs (AMD EPYC).", "rev-vdW-DF2 single point on a slab, with a search for lower electronic states, 4 runs (96 to 103 atoms): 37 to 807 s each on 16 vCPUs (AMD EPYC).", "r²SCAN+rVV10 single point on a slab, with a search for lower electronic states, 2 runs (96 to 103 atoms): 276 to 405 s each on 16 vCPUs (AMD EPYC).", "optB88-vdW single point on a slab, with a search for lower electronic states, 2 runs (96 to 103 atoms): 70 to 150 s each on 16 vCPUs (AMD EPYC).", "RPBE single point on a slab, with a search for lower electronic states, 2 runs (96 to 103 atoms): 52 to 114 s each on 16 vCPUs (AMD EPYC).", "rev-vdW-DF2 force constants of an adsorbate by finite differences in the DFT code, 2 runs (103 atoms): 668 to 977 s each on 16 vCPUs (AMD EPYC)."]}